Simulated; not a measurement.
{"formula": "K2TlCuBr5", "space_group": "Cmc2_1", "property": "magnetic ground state among collinear orders", "method": {"name": "r²SCAN+U+rVV10 (U = 3 eV on Cu)", "program": "dft", "known_error": "It can choose the wrong order, or give one to a crystal that really has none, and on three antiferromagnets of divalent Cu in our tests, r²SCAN with a U made the strongest coupling 1.3 to 1.9 times the measured one. Its competing phases and elements may have used any of our builds. Put on one zero, their energies agreed within 0.13 meV per atom in nine of ten, but about one magnetic run in fifty ended in another state."}, "notes": ["The moments are spins alone, and a site's is that within a sphere whose radius is about 0.4 of its atom's shortest bond.", "A label such as Br1 counts that element's sites, in the structure's order.", "The values with spin–orbit coupling rest on a further run, with no atom moved and the spins started along c. All the others leave it out."], "caution": "Some of these results are doubtful; see the notes after them.", "values": {"magnetic_order": "antiferromagnetic", "kind_of_order_is_decided_in_this_method": false, "net_moment_μB_per_formula_unit": 0.0, "site_moments_μB": {"Tl": [0.19, -0.19], "Cu": [0.08, -0.08], "Br1": [0.1, -0.1], "Br2": [0.13, -0.13], "Br3": [0.09, -0.09], "Br4": [0.1, -0.1]}, "with_spin_orbit": {"sizes_of_spin_moments_μB": {"Tl": 0.19}}, "without_it_on_the_same_k_points": {"sizes_of_spin_moments_μB": {"Tl": 0.19}}, "list_of_orders": [{"order": "the ground state's order (spins opposed in none of the Tl–Tl pairs at 4.30 Å, all at 7.36 Å and none at 9.55 Å)", "energy_meV_per_magnetic_atom": -1.8}, {"order": "spins opposed in none of the Tl–Tl pairs at 4.30 Å, none at 7.36 Å and all at 9.55 Å", "energy_meV_per_magnetic_atom": -1.1}, {"order": "spins opposed in all of the Tl–Tl pairs at 4.30 Å, half at 7.36 Å and half at 9.55 Å", "energy_meV_per_magnetic_atom": 0.0}, {"order": "parallel spins", "energy_meV_per_magnetic_atom": 0}]}, "structure": {"cell": {"a": 4.299, "b": 18.604, "c": 13.529}, "sites": [["K", "4a", 0, 0.108, 0], ["K", "4a", 0, 0.1282, 0.3547], ["Tl", "4a", 0, 0.1976, 0.6568], ["Cu", "4a", 0, 0.4534, 0.2776], ["Br", "4a", 0, 0.0341, 0.6864], ["Br", "4a", 0, 0.2872, 1.0033], ["Br", "4a", 0, 0.3202, 0.3186], ["Br", "4a", 0, 0.3533, 0.6767], ["Br", "4a", 0, 0.4876, 0.9345]], "relaxed_in": "r²SCAN+U+rVV10 (U = 3 eV on Cu)", "starting_structure": "a calculated one from the Alexandria database"}, "ground_state": {"method": "r²SCAN+U+rVV10", "program": "dft", "energy_above_hull_meV_per_atom": 38}, "notes_on_the_results": {"notes": ["By their coarse meshes of k-points, the list's energies can be several meV off.", "The magnetic order is undecided, since the lowest states are too close to rank with confidence. One of them has a net moment of 0.9 μB per formula unit, and the values are for another. Spins are parallel out to 4.30 Å, and opposed in all of the Br2–Br4 pairs at 4.59 Å and in none of the Br1–Br2 pairs at 4.67 Å. The spins form (001) layers 2.3 to 4.5 Å apart, two up and two down.", "This is the lowest state found from 13 collinear starts. The list's distances and energies, per magnetic atom, are from rougher runs with fewer k-points, on the structure relaxed from parallel spins. With the full k-points, and relaxed only where that promised a gain, this state lies 2.0 meV per magnetic atom below parallel spins. Relaxing this order promised next to no gain, so its structure is the one to which the parallel start relaxed. The list leaves out the state without moments, which lies at +3.5. The atoms that count as magnetic here are all of the Tl and 3/5 of the Br.", "Where a spin is spread over several atoms, as here, the gap in r²SCAN+U+rVV10 was mostly from a tenth to nearly all of HSE06's in our tests."]}}